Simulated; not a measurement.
{"formula": "RbICl4", "space_group": "I4/mcm", "property": "refractive index and optical absorption", "method": {"name": "r²SCAN+rVV10 by independent particles, moved to HSE06's gap, without excitons, local fields, phonons or spin–orbit coupling", "program": "dft", "known_error": "In our tests on 54 crystals with direct gaps over 1.2 eV, it missed the refractive index measured below the gap by 3% on average, while Abbe numbers were about a quarter too high, and absorption near the edge was often only half the measured."}, "notes": ["Local fields, which are strong in a molecule or a molecular ion, would lower the index most along its bonds, and can halve the birefringence. If p, d or f levels of I form a band edge, spin–orbit coupling mixes them, which can brighten a weak or forbidden transition, though not one that parity forbids, and can shrink the spread between polarisations.", "The onsets share the error of HSE06's gap. In our tests on 150 semiconductors to which it gave 1 to 4 eV, HSE06 missed the measured gap by 0.3 eV on average, and was up to about 1 eV too narrow in ionic ones.", "Coordinates of k are in the reciprocal axes of the conventional cell.", "The remaining notes are on the crystal's structure and ground state.", "The gap of a halide in r²SCAN+rVV10 is typically 25 to 35% too narrow, by our tests."], "caution": "Some of these results are doubtful; see the notes after them.", "structure": {"cell": {"a": 7.632, "c": 13.671}, "sites": [["Rb", "4a", 0, 0, 0.25], ["I", "4d", 0, 0.5, 0], ["Cl", "16l", 0.1667, 0.6667, 0.129]], "relaxed_in": "r²SCAN+rVV10", "starting_structure": "a calculated one from the Open Quantum Materials Database"}, "values": {"refractive_index_at_long_wavelengths": 1.96, "electronic_permittivity": 3.82, "refractive_index_at_589_nm": 2.05, "refractive_index_at_589_nm_by_polarisation": {"across c": 1.95, "along c": 2.25}, "birefringence_at_long_wavelengths": 0.251, "birefringence_at_589_nm": 0.301, "abbe_number": 13, "onset_of_direct_absorption_at_1_per_μm_eV": 3.62, "onset_above_band_gap_eV": 0.16, "onset_of_direct_absorption_at_10_per_μm_eV": 4.16, "direct_absorption_at_589_nm_per_μm": 0, "efficiency_of_an_ideal_solar_cell_0.5_μm_thick_by_direct_absorption_percent": 0.6}, "ground_state": {"method": "r²SCAN+rVV10", "program": "dft", "energy_above_hull_meV_per_atom": 12, "magnetic_order": "none"}, "notes_on_the_results": {"notes": ["Every transition is moved up by 0.85 eV, which makes the least direct gap 3.51 eV, as in HSE06. The band gap in HSE06 is 3.46 eV, and without phonons nothing is absorbed between the two.", "The transition across r²SCAN+rVV10's least direct gap, at the zone-boundary point k = (0.5, 0.5, 0), is forbidden or nearly so: its Kane energy 2|p|²/m is under 0.01 eV. The first transition at that point whose mean Kane energy is 1 eV or more lies 0.65 eV higher.", "Some polarisation reaches 1 per μm at 3.61 eV, and at 3.78 eV all of them do, a spread of 0.17 eV. By axis, it is first reached at 3.61 eV across c and 3.78 eV along c. In between, the strongest absorption falls back to 1.2 per μm, at 3.77 eV.", "Up to 11 eV, the mean ε₂, smoothed by 0.1 eV, has peaks of 10 at 4.4 eV and 5.7 at 5.8 eV.", "Spin–orbit coupling, which is left out, narrows the least direct gap by 0.10 eV, and may move the onsets by as much.", "The remaining notes are on the crystal's structure and ground state.", "The crystal lies 12 meV per atom above another structure of this formula, one from Alexandria in space group C2/c."]}, "run_times": {"this_property": ["HSE06 single point with band energies (12 atoms, 3×3×3 k-mesh, bands at 7 k-points): 31 s on 16 vCPUs (Intel Xeon).", "r²SCAN+rVV10 single point with independent-particle optics (12 atoms, 75 k-points, 123 bands, k·p interpolation between the k-points): 83 s on 4 vCPUs (Intel Xeon).", "r²SCAN+rVV10 single point with independent-particle optics (12 atoms, 75 k-points, 1 k-point for the optics, 29 empty bands): 47 s on 4 vCPUs (Intel Xeon).", "Together these used 17 vCPU-minutes."]}}